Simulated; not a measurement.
{"material": "anatase TiO₂ with 1 La for Ti and 1 interstitial Li in 16 formula units, in the lowest arrangement found, stress-free", "wanted": "its permittivity, soft modes and gap, as a capacitor's dielectric", "series": ["anatase TiO₂ with 1 M for Ti and 1 interstitial Li in 16 formula units, in the lowest arrangement found, stress-free: M changes", "anatase TiO₂ with 1 La for Ti in 16 formula units, made neutral, in the lowest arrangement found, stress-free: what makes it neutral changes", "anatase TiO₂ with n times 1 La for Ti and 1 interstitial Li, in the lowest arrangement found, stress-free: the share changes"], "method": "Plane-wave PAW DFT in VASP 6.6.1 (a patched build, r10), at 0 K and without spin, in a neutral periodic cell, Ti₁₅LaLiO₃₂. It has a cutoff of 600 eV, mostly the GW potentials, a correction for Pulay stress, and 4 k-points, moved a quarter of a step off Γ. The learned potential PET-MAD relaxed all 6 distinct arrangements of the added and missing atoms. It then searched for distortions from 190 shaken starts, and PBEsol relaxed its lowest 3 minima and went on from the lowest. The arrangements had two searches, of which the second and longer favoured symmetric ones, and replaced the first only if PBEsol put it 3 meV per formula unit lower. Each functional relaxed the atoms and the lattice itself, and went on downhill wherever a vibration at Γ was unstable, alone or with a strain, whose stiffness was taken from the learned potential. So only distortions with this cell's period were tried. Force constants are by central differences: along all 144 directions in PBEsol, and along the soft and polar ones (23 in r²SCAN+rVV10 and 30 in the LDA) in the others, with PBEsol's between the rest. Optical permittivities and Born charges are by perturbation theory, which VASP doesn't have for meta-GGAs. So each permittivity that is labelled r²SCAN+rVV10 has that functional's structure and forces, but PBEsol's optical part and Born charges on that structure. For fields of 1 MV/cm, the atoms are relaxed at fixed strain under the field's forces on their zero-field Born charges, with the symmetry that the field leaves. Gaps are on a finer mesh through Γ. A hybrid's is for the r²SCAN+rVV10 structure, as PBEsol's gap there plus the hybrid's change from it on a coarse mesh. The dielectric-dependent hybrid is PBE0 with its share of exact exchange set to 1 over PBEsol's mean optical permittivity there.", "definitions": "Permittivities are relative and at fixed strain, for one domain with classical ions at 0 K, and have no part from moving walls, hopping defects or carriers. a, b and c are the conventional axes of the ideal anatase structure, as this cell deforms them. Where it shears them, values along a, b and c are along the three perpendicular directions that lie nearest to them. A mean is a third of the trace. A numerical range is for every force constant being 0.1 eV/Å² stiffer or softer, and a permittivity is given as over a value where a direction that carries a dipole is too flat to resolve. The permittivity between two fields is the change in electric displacement over the change in field, each applied to the relaxed cell. An axis's soft mode is the lowest transverse vibration that gives at least a tenth of the ions' permittivity along it, or else the one that gives most. Where several give about a tenth, a slight change in the forces can change which that is. A negative frequency is an imaginary one. A polar distortion is one that allows a polarisation which the ions on their ideal sites wouldn't, and may be only a dopant's off-centring. Shifts are from the nearest ideal sites, less the anions' mean shift. Their polarisation has no part from the electrons, and includes that of the atoms that move around a dopant or vacancy, which isn't ferroelectricity. Space groups hold within 0.012 Å, and coordinations are Hoppe's effective ones. A cell's framework is the bonds of the cations on Ti's sites, up to 1.3 times each one's mean length. The cell counts as its phase while it keeps most of the ideal framework's bonds, gains few others, and keeps roughly its shape, so it may be tilted, distorted, or rebuilt around a dopant.", "known_errors": ["Against measurements, where the first method is judged by marks that were set beforehand. In these checks alone, a cell with any polar distortion counts as having a 1/ε of 0, since none of the measured crystals is ferroelectric.", "1/ε of rutile, anatase, SnO₂ and GeO₂ at room temperature, in r²SCAN+rVV10, PBEsol and the LDA: 7 values are off by a mean 27%, 31% and 21%, or with signs −23%, −31% and −19% (mark 20%). That misses.", "1/ε of rutile, titanates and BaZrO₃ under 50 K, in r²SCAN+rVV10, PBEsol and the LDA: 6 values are off by a mean 32%, 49% and 31%, or with signs −27%, −49% and −2.7% (mark 20%). That misses.", "1/ε between undoped oxides or their axes, in r²SCAN+rVV10, PBEsol and the LDA: 20 changes are off by 23%, 24% and 26% of their mean size (mark 50%); the sign is right in 20, 20 and 20 of 20 (mark 80%). That passes. Scored again afterwards, with each polar cell's own permittivity: 20 changes are off by 24%, 26% and 26% of their mean size; the sign is right in 20, 19 and 20 of 20.", "1/ε with doping or alloying, in rutile, perovskites and MgO, where Al in rutile has only a sign, in r²SCAN+rVV10, PBEsol and the LDA: 7 changes are off by 132%, 122% and 136% of their mean size (mark 50%); the sign is right in 8, 5 and 7 of 10 (mark 80%). That misses. Scored again afterwards, with each polar cell's own permittivity: 7 changes are off by 62%, 72% and 63% of their mean size; the sign is right in 8, 6 and 7 of 10.", "SrTiO₃'s permittivity between ±1 MV/cm at room temperature, from a fit that is probably extrapolated, and which of two directions in rutile a field lowers more, in r²SCAN+rVV10, PBEsol and the LDA: 1 value is off by 39%, 54% and 17%, or with signs 39%, 54% and 17% (mark 30%); the sign is right in 1, 1 and 1 of 1 (mark 100%). That misses.", "Undoped oxides' soft modes at room temperature, in r²SCAN+rVV10, PBEsol and the LDA: 11 values are off by a mean 17%, 27% and 15%, or with signs −14%, −27% and −9% (mark 15%). That misses.", "Undoped oxides' lattice constants at room temperature, in r²SCAN+rVV10, PBEsol and the LDA: 12 values are off by a mean 0.2%, 0.3% and 1.2%, or with signs −0.2%, −0.3% and −1.2% (mark 0.5%). That passes.", "Undoped oxides' optical permittivity, which for the first method is PBEsol's on its structure, in r²SCAN+rVV10, PBEsol and the LDA: 7 values are off by a mean 15%, 16% and 15%, or with signs 15%, 16% and 15% (mark 10%). That misses.", "Undoped oxides' gaps, mostly optical ones, in HSE06, the dielectric-dependent hybrid, r²SCAN+rVV10, PBEsol and the LDA: 18 values are off by a mean 8%, 6%, 29%, 42% and 40%, or with signs −2.6%, 3.0%, −29%, −42% and −40% (mark 10%); 11 changes are off by 38%, 20%, 38%, 48% and 43% of their mean size (mark 50%); the sign is right in 10, 11, 10, 9 and 10 of 11 (mark 80%). That passes.", "A ferroelectric cell's permittivity is that of one frozen domain. So a dopant or strain that makes it more polar can lower it here, and yet raise it at room temperature, by bringing the Curie point nearer. No such permittivity has a check against measurements.", "A finer k-mesh moved a soft mode's force constant by up to 0.1 eV/Å² in rutile, anatase and SrTiO₃, which is about 3% of a permittivity of 100, and 30% of one of 1,000. Equivalent axes can differ by as much. Four cases were repeated whole on finer meshes, which moved their gaps by under 1%.", "In the first 63 repeats in Quantum ESPRESSO, with other potentials, PBEsol's 1/ε differed by a median 3%. Soft crystals differed more: KTaO₃'s permittivity was about 330 here and 2,500 there, and BaO's 109 and 75.", "A doped cell is one arrangement, and not an average over them. So the arrangement, and the cell's shape, can decide the sign of a change, and of a trend with the share.", "The learned potential slightly favours polar forms. Of the first 135 cells that were searched again from another seed, two ended lower, by 1 and 4 meV per formula unit. "], "doubts": ["Some of these results are doubtful; see the notes after them."], "static_permittivity_along_a_b_c": {"r²SCAN+rVV10": [45.6, 50.9, 25.3], "PBEsol": [48.9, 55.7, 26.9], "LDA": [42.3, 47.9, 25.3]}, "mean_static_permittivity": {"r²SCAN+rVV10": 40.6, "PBEsol": 43.8, "LDA": 38.5}, "optical_permittivity_along_a_b_c": {"PBEsol on the r²SCAN+rVV10 structure": [6.31, 6.27, 5.8], "PBEsol": [6.31, 6.26, 5.8], "LDA": [6.4, 6.37, 5.84]}, "along b (the most polarisable axis in PBEsol)": {"static_permittivity's_numerical_range": {"r²SCAN+rVV10": [50.1, 51.9], "PBEsol": [54.6, 56.9], "LDA": [47.2, 48.7]}, "permittivity_between_fields_of_±1_MV_per_cm": {"r²SCAN+rVV10": 50.7, "PBEsol": 55.2, "LDA": 48.1}, "polarisation_gained_in_each_field_uC_per_cm2": {"r²SCAN+rVV10": [4.38, 4.42], "PBEsol": [4.76, 4.83], "LDA": [4.22, 4.11]}, "energy_stored_in_each_field_J_per_cm3": {"r²SCAN+rVV10": [2.18, 2.2], "PBEsol": [2.37, 2.4], "LDA": [2.13, 2.04]}}, "soft_mode_along_a_b_c_per_cm": {"r²SCAN+rVV10": [241, 234, 307], "PBEsol": [231, 224, 297], "LDA": [239, 232, 313]}, "its_share_of_the_ions'_permittivity": {"r²SCAN+rVV10": [0.35, 0.42, 0.19], "PBEsol": [0.37, 0.43, 0.19], "LDA": [0.38, 0.48, 0.15]}, "the_cell's_lowest_and_highest_optical_vibration_per_cm": {"PBEsol": [59, 900]}, "gap_eV": {"r²SCAN+rVV10": 2.44, "PBEsol": 2.06, "LDA": 2.02, "HSE06": 3.59, "dielectric-dependent hybrid": 3.53}, "dielectric-dependent_hybrid's_share_of_exact_exchange": 0.163, "space_group": {"r²SCAN+rVV10": "P1, with a polar distortion", "PBEsol": "P1, with a polar distortion", "LDA": "P1, with a polar distortion"}, "a_b_c_A": {"r²SCAN+rVV10": [3.801, 3.826, 9.889], "PBEsol": [3.797, 3.822, 9.896], "LDA": [3.765, 3.791, 9.81]}, "angles_deg": {"r²SCAN+rVV10": [89.9, 90.2, 90.0], "PBEsol": [89.9, 90.2, 90.0], "LDA": [89.9, 90.2, 90.0]}, "volume_per_formula_unit_A3": {"r²SCAN+rVV10": 35.95, "PBEsol": 35.9, "LDA": 35.0}, "mean_polar_shift_of_Ti_along_a_b_c_A": {"r²SCAN+rVV10": [-0.013, -0.012, 0.001], "PBEsol": [-0.014, -0.013, 0.001], "LDA": [-0.012, -0.011, 0.002]}, "polarisation_of_the_ions'_shifts_by_formal_charges_uC_per_cm2": {"r²SCAN+rVV10": 3.5, "PBEsol": 3.6, "LDA": 3.3}, "what_explains_them_in_r²SCAN+rVV10": {"by_element": {"La": {"mean_bond_A": 2.338, "shortest_bond_A": 2.298, "coordination": 5.9, "largest_shift_A": 0.05, "mean_PBEsol_born_charge_along_a_b_c_e": [4.45, 4.54, 4.66]}, "Ti": {"mean_bond_A": 1.938, "shortest_bond_A": 1.718, "coordination": 5.6, "largest_shift_A": 0.3, "mean_PBEsol_born_charge_along_a_b_c_e": [6.2, 6.15, 5.45]}, "O": {"largest_shift_A": 0.7, "mean_PBEsol_born_charge_along_a_b_c_e": [-3.07, -3.06, -2.73]}, "Li": {"mean_bond_A": 1.926, "shortest_bond_A": 1.887, "coordination": 4.6, "largest_shift_A": 0.33, "mean_PBEsol_born_charge_along_a_b_c_e": [0.99, 0.97, 0.93]}}, "framework's_bonds": {"ideal": 96, "lost": 2, "new": 0}, "valence_edge": {"over_the_mean_potential_at_the_oxygen_cores_eV": 122.39, "elements'_shares": {"O": 0.96}}, "conduction_edge": {"over_the_mean_potential_at_the_oxygen_cores_eV": 124.83, "elements'_shares": {"Ti": 0.97}}}, "changes": {"from": "anatase TiO₂, stress-free", "1000 over the mean static permittivity": {"r²SCAN+rVV10": 3.6, "PBEsol": 3.5, "LDA": 3.6, "methods_agree_on_the_sign": "yes"}, "the permittivity between fields of ±1 MV/cm along the most polarisable axis": {"r²SCAN+rVV10": -6.6, "PBEsol": -7.4, "LDA": -5.0, "methods_agree_on_the_sign": "yes"}, "the gap, in eV": {"r²SCAN+rVV10": -0.11, "PBEsol": -0.08, "LDA": -0.09, "HSE06": -0.1, "dielectric-dependent hybrid": 0.03, "methods_agree_on_the_sign": "no"}}, "r²SCAN+rVV10_structure": {"cell_A": [[7.601, 0.0, -0.013], [0.0, 7.652, 0.006], [-0.017, 0.008, 9.889]], "fractional_positions": {"La": "0.9959 0.9961 0.0020", "Ti": "0.2604 0.2596 0.5017; 0.0023 0.2459 0.2678; 0.2389 0.0019 0.7309; 0.0008 0.4975 0.9879; 0.2605 0.7467 0.5017; 0.0017 0.7212 0.2695; 0.2543 0.5016 0.7471; 0.4968 0.0008 0.0145; 0.7484 0.2596 0.5020; 0.5021 0.2542 0.2535; 0.7219 0.0016 0.7296; 0.5004 0.5003 0.0023; 0.7482 0.7470 0.5021; 0.5018 0.7455 0.2533; 0.7446 0.5014 0.7472", "O": "0.0017 0.0048 0.2479; 0.2512 0.2567 0.6998; 0.0020 0.2478 0.4681; 0.2861 0.0014 0.9261; 0.2393 0.0012 0.5307; 0.0021 0.2845 0.0732; 0.2573 0.2545 0.3017; 0.0027 0.0013 0.7627; 0.0000 0.4965 0.2722; 0.2507 0.7458 0.7002; 0.0019 0.7527 0.4688; 0.2543 0.4990 0.9499; 0.2562 0.5018 0.5418; 0.0024 0.7097 0.0718; 0.2566 0.7466 0.3013; 0.0001 0.5001 0.7945; 0.4994 0.0005 0.2080; 0.7477 0.2565 0.7001; 0.5026 0.2511 0.4608; 0.7072 0.0016 0.9281; 0.7624 0.0011 0.5304; 0.4991 0.2540 0.0524; 0.7460 0.2528 0.3010; 0.4962 0.0008 0.7218; 0.5021 0.5006 0.2072; 0.7482 0.7461 0.7005; 0.5026 0.7521 0.4601; 0.7469 0.4991 0.9505; 0.7496 0.5018 0.5421; 0.4990 0.7473 0.0519; 0.7466 0.7483 0.3006; 0.5001 0.5016 0.7939", "Li": "0.0009 0.9993 0.4670"}}, "notes_on_the_results": {"doubts": ["In r²SCAN+rVV10, PBEsol and the LDA the cell is polar, so its permittivity may be a frozen ferroelectric's, and far from that at room temperature."]}, "run_times": ["a search with the learned potential PET-MAD (49 atoms): 335 s on 16 vCPUs (Intel Xeon).", "a search with the learned potential PET-MAD (49 atoms): 452 s on 32 vCPUs (AMD EPYC).", "PBEsol relaxation in VASP, 4 runs (49 atoms): 416 to 752 s each on 32 vCPUs (AMD EPYC).", "PBEsol forces on displaced atoms in VASP, 12 runs (49 atoms): 1,969 to 3,034 s each on 32 vCPUs (AMD EPYC, Intel Xeon).", "r²SCAN+rVV10 relaxation in VASP, 2 runs (49 atoms): 775 to 1,759 s each on 32 vCPUs (Intel Xeon).", "PBEsol permittivity and Born charges by perturbation theory in VASP, 2 runs (49 atoms): 2,002 to 3,186 s each on 32 vCPUs (AMD EPYC).", "r²SCAN+rVV10 forces on displaced atoms in VASP, 7 runs (49 atoms): 1,245 to 2,117 s each on 32 vCPUs (AMD EPYC, Intel Xeon).", "r²SCAN+rVV10 relaxation under constant forces in VASP, 2 runs (49 atoms): 1,174 to 1,301 s each on 32 vCPUs (AMD EPYC, Intel Xeon).", "r²SCAN+rVV10 levels on a fine mesh in VASP (49 atoms): 1,478 s on 32 vCPUs (AMD EPYC).", "PBEsol relaxation under constant forces in VASP, 2 runs (49 atoms): 396 to 436 s each on 32 vCPUs (AMD EPYC).", "PBEsol levels on a fine mesh in VASP, 2 runs (49 atoms): 1,002 to 1,122 s each on 32 vCPUs (AMD EPYC).", "LDA relaxation in VASP (49 atoms): 292 s on 32 vCPUs (Intel Xeon).", "LDA forces on displaced atoms in VASP, 4 runs (49 atoms): 450 to 2,676 s each on 32 vCPUs (AMD EPYC).", "LDA permittivity and Born charges by perturbation theory in VASP (49 atoms): 2,024 s on 32 vCPUs (AMD EPYC).", "LDA relaxation under constant forces in VASP, 2 runs (49 atoms): 301 to 389 s each on 32 vCPUs (AMD EPYC, Intel Xeon).", "LDA levels on a fine mesh in VASP (49 atoms): 1,149 s on 32 vCPUs (AMD EPYC).", "HSE06 single point in VASP (49 atoms): 1,868 s on 32 vCPUs (AMD EPYC).", "dielectric-dependent hybrid single point in VASP (49 atoms): 1,608 s on 32 vCPUs (AMD EPYC)."]}